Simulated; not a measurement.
{"material": "amorphous Ta₀.₆Y₀.₄O₂.₁ on monolayer MoTe₂", "family": "amorphous insulators on monolayer channels", "design": {"channel": "MoTe2", "host": "Ta", "guest": "Y", "share": 0.4, "nitrogen": 0}, "what": "one periodic stack of amorphous Ta₀.₆Y₀.₄O₂.₁ and monolayer MoTe₂, with two interfaces", "formula": "Mo12Ta25Y17H8O92Te24", "method": "A stack is periodic, with one perfect trigonal prismatic sheet of 12 formula units between the two faces of a film of the insulator. The film was melted and quenched alone by the learned potential PET-MAD, with every mass set to 25 u, and four hydrogens on each face, which extra anions balance (two H₂O in an oxide). Restraints kept it within 21 Å, the anions apart, and each hydrogen on an anion near its face. That potential, with D3's dispersion, laid the sheet on the film and set the stack's height. Then r²SCAN+rVV10 relaxed its atoms for up to about eight steps at Γ, and r²SCAN at one other k-point lined up the sheet and the film's middle by the potentials at their atoms. The insulator's edges are medians over 6 cells of the glass alone, which PET-MAD quenched and r²SCAN relaxed. They are from PBE0 with 1/ε∞ of exact exchange, in one snapshot of PET-MAD's zero-point and 300 K vibrations. The sheet is cut from the 2H crystal, as r²SCAN+rVV10 relaxes that. Its edges are the free sheet's in HSE06, each moved as spin–orbit coupling moves r²SCAN's. The code is our DFT code, but for the crystal, the spin–orbit shifts and the glass's ε∞, which are VASP's.", "check_against_measurements": {"summary": "This method failed its check, against 20 barriers for holes by photoemission on MoS₂ and WS₂ of one or more layers. A change of insulator was 1.31 eV off (root mean square), where 0.5 was allowed and predicting no change gives 1.28. The values were 1.0 eV off, and the worst, one each of TiO₂ and ZnO, 2.5 eV. Three changes of channel on silica were 0.95 eV off, against 0.57. Six conduction edges by internal photoemission were from 0.4 eV too low to 1.4 eV too high. These figures are from before hydrogen was tethered to the anions in the melt. The channel's gap, which the barrier for electrons subtracts, is unchecked, as are the density, the permittivity and the bonds.", "properties": {}}, "caveats": ["The barriers rest on the dipoles of the film's faces, which the potential and the assumed amount of hydrogen set, and the standard errors leave that out. The potential feels no long-range field, and nothing keeps a film unpolarised. So a stack's barriers are for the film's middle, between faces whose own can differ by 2 eV. An insulator that is grown on a sheet may meet it quite differently, and its screening of the sheet's gap isn't included.", "A stack has a gap if r²SCAN gives it over 0.3 eV at its one k-point. The others are averaged in, and the mean is unsound if they are the majority.", "By our own rule, a cell is partly crystallised if its cations' strongest Bragg peak is over half a perfect crystal's. Glassy ones have 0.15 to 0.4 of it, and some lie between.", "The hybrid's gaps of these glasses can miss those of real films by about 2 eV either way. Silica's is 9.9 eV against a measured 8.9 (Afanas'ev and Stesmans, 2000).", "The quick quench leaves defects in some films, such as molecules of water, or silicon with under four anions."], "this_stack": {"electron_barrier_ev": 1.25, "hole_barrier_ev": 3.135, "r2scan_gap_at_one_k_point_ev": 1.525}, "mean_of_all_stacks": {"electron_barrier_ev": 1.229, "hole_barrier_ev": 3.156, "percent_with_a_gap": 100.0}, "partly_crystallised": false, "strongest_bragg_peak_of_the_cations": 0.288, "closest_pair_across_without_hydrogen": {"atoms": "Te–O", "angstrom": 3.16}, "hydrogens_on_no_anion": 0, "oxygens_with_two_or_more_hydrogens": 1, "quench_ps": 14.4, "structure_from_learned_potential": {"lattice_angstrom": [[12.271, 0.0, 0.0], [-6.135, 10.627, 0.0], [0.0, 0.0, 25.527]], "sites_fractional": [["Mo", 0.1634, 0.6625, 0.0641], ["Te", 0.8316, 0.33, 0.9934], ["Te", 0.8329, 0.331, 0.1348], ["Mo", 0.3313, 0.9976, 0.0649], ["Te", 0.9979, 0.663, 0.9936], ["Te", 0.9981, 0.6634, 0.1348], ["Mo", 0.1646, 0.1635, 0.0642], ["Te", 0.8316, 0.8288, 0.9934], ["Te", 0.8312, 0.8301, 0.1338], ["Mo", 0.3317, 0.497, 0.0639], ["Te", 0.9986, 0.1632, 0.9931], ["Te", 0.9958, 0.1609, 0.1332], ["Mo", 0.4988, 0.8298, 0.0642], ["Te", 0.1648, 0.4962, 0.9933], ["Te", 0.1646, 0.4965, 0.1338], ["Mo", 0.4993, 0.3316, 0.0646], ["Te", 0.1647, 0.9969, 0.9941], ["Te", 0.1648, 0.9977, 0.1349], ["Mo", 0.6642, 0.6628, 0.0637], ["Te", 0.3315, 0.3302, 0.9943], ["Te", 0.3322, 0.3302, 0.1342], ["Mo", 0.8306, 0.996, 0.0631], ["Te", 0.4978, 0.6632, 0.9927], ["Te", 0.4982, 0.6628, 0.1343], ["Mo", 0.6665, 0.1642, 0.0647], ["Te", 0.3313, 0.8292, 0.9948], ["Te", 0.331, 0.8298, 0.1344], ["Mo", 0.8319, 0.4969, 0.0642], ["Te", 0.5003, 0.1654, 0.9954], ["Te", 0.4988, 0.1644, 0.1349], ["Mo", 0.9987, 0.8302, 0.0643], ["Te", 0.6649, 0.4963, 0.9936], ["Te", 0.6656, 0.4976, 0.1347], ["Mo", 0.998, 0.3297, 0.0636], ["Te", 0.664, 0.997, 0.9936], ["Te", 0.6656, 0.9964, 0.1343], ["O", 0.136, 0.7413, 0.6802], ["Ta", 0.9141, 0.6391, 0.5507], ["O", 0.7343, 0.0692, 0.6052], ["O", 0.1575, 0.0292, 0.6352], ["O", 0.6063, 0.6633, 0.4675], ["Y", 0.7802, 0.6965, 0.419], ["Y", 0.6286, 0.5615, 0.7534], ["O", 0.8619, 0.4545, 0.531], ["O", 0.9726, 0.8771, 0.7129], ["O", 0.253, 0.9907, 0.4558], ["O", 0.0196, 0.392, 0.6512], ["Y", 0.7539, 0.4087, 0.6724], ["O", 0.8181, 0.8975, 0.4231], ["O", 0.0923, 0.6669, 0.5762], ["O", 0.2711, 0.407, 0.7633], ["Ta", 0.0707, 0.3125, 0.5994], ["O", 0.6559, 0.3372, 0.3416], ["O", 0.9605, 0.2741, 0.543], ["Y", 0.6614, 0.651, 0.5556], ["O", 0.4874, 0.9399, 0.7258], ["O", 0.1537, 0.5019, 0.5724], ["O", 0.0086, 0.1478, 0.6247], ["O", 0.7483, 0.065, 0.487], ["Ta", 0.103, 0.5699, 0.6319], ["O", 0.3981, 0.7201, 0.4696], ["O", 0.0565, 0.4523, 0.4585], ["O", 0.2753, 0.657, 0.654], ["O", 0.5427, 0.0814, 0.5492], ["Ta", 0.7953, 0.4896, 0.3419], ["O", 0.3288, 0.0394, 0.2506], ["O", 0.9916, 0.306, 0.8177], ["Ta", 0.3462, 0.4159, 0.56], ["Y", 0.4737, 0.7051, 0.8102], ["Ta", 0.0364, 0.0398, 0.6707], ["O", 0.489, 0.5105, 0.8249], ["O", 0.4231, 0.0075, 0.3459], ["O", 0.6223, 0.1687, 0.7192], ["Ta", 0.861, 0.3413, 0.8062], ["O", 0.3466, 0.0161, 0.893], ["O", 0.788, 0.6073, 0.7007], ["O", 0.8228, 0.5347, 0.4183], ["O", 0.6638, 0.2687, 0.6117], ["O", 0.1554, 0.7729, 0.8603], ["Y", 0.8274, 0.9131, 0.7621], ["Y", 0.099, 0.2965, 0.4707], ["O", 0.3327, 0.0764, 0.557], ["O", 0.126, 0.1596, 0.7182], ["O", 0.0153, 0.6374, 0.4819], ["O", 0.4423, 0.6724, 0.3774], ["O", 0.6654, 0.7452, 0.7829], ["Ta", 0.3911, 0.2846, 0.4387], ["O", 0.8562, 0.3736, 0.7389], ["O", 0.216, 0.3748, 0.3537], ["Ta", 0.0735, 0.6505, 0.8074], ["O", 0.7417, 0.0274, 0.7672], ["O", 0.2962, 0.4772, 0.4851], ["Ta", 0.3235, 0.8006, 0.7039], ["O", 0.4422, 0.3735, 0.5107], ["Ta", 0.1508, 0.2484, 0.2997], ["O", 0.0328, 0.0931, 0.3234], ["O", 0.1784, 0.0012, 0.8125], ["O", 0.9694, 0.1964, 0.4056], ["Ta", 0.9006, 0.257, 0.3569], ["O", 0.9941, 0.0751, 0.4875], ["O", 0.5507, 0.86, 0.6419], ["O", 0.9941, 0.283, 0.2969], ["O", 0.4812, 0.5061, 0.7017], ["Y", 0.5896, 0.1701, 0.3963], ["O", 0.4314, 0.1948, 0.678], ["Ta", 0.5997, 0.0339, 0.7826], ["O", 0.5209, 0.9006, 0.8294], ["O", 0.3738, 0.26, 0.7696], ["O", 0.4174, 0.27, 0.8774], ["Y", 0.5569, 0.0543, 0.6408], ["Y", 0.3961, 0.8269, 0.3959], ["O", 0.2081, 0.7503, 0.4234], ["O", 0.1195, 0.5426, 0.7724], ["O", 0.9421, 0.5523, 0.6557], ["Ta", 0.3997, 0.012, 0.5014], ["Ta", 0.3256, 0.0832, 0.3237], ["Ta", 0.716, 0.9089, 0.6225], ["O", 0.7587, 0.8723, 0.5518], ["O", 0.7501, 0.6119, 0.3404], ["O", 0.4931, 0.9919, 0.445], ["Ta", 0.2761, 0.9396, 0.8265], ["O", 0.8863, 0.5175, 0.2771], ["Ta", 0.9026, 0.4545, 0.4562], ["O", 0.1779, 0.2824, 0.5472], ["Y", 0.5006, 0.2571, 0.5646], ["O", 0.9832, 0.6952, 0.7665], ["O", 0.4232, 0.3548, 0.6081], ["Y", 0.2053, 0.6295, 0.5021], ["O", 0.2907, 0.8456, 0.5242], ["O", 0.4543, 0.59, 0.5708], ["Y", 0.4536, 0.6396, 0.6565], ["O", 0.7327, 0.1442, 0.3521], ["O", 0.4014, 0.7052, 0.7344], ["O", 0.4362, 0.0698, 0.7927], ["O", 0.175, 0.9872, 0.3526], ["O", 0.7022, 0.2016, 0.8218], ["O", 0.1609, 0.3041, 0.2278], ["O", 0.9611, 0.764, 0.6162], ["O", 0.6276, 0.3805, 0.7483], ["Y", 0.757, 0.2146, 0.5406], ["Y", 0.191, 0.8916, 0.5941], ["Ta", 0.9591, 0.7182, 0.6871], ["O", 0.3526, 0.9133, 0.647], ["O", 0.4399, 0.4439, 0.4111], ["Ta", 0.5002, 0.212, 0.7424], ["O", 0.9311, 0.5043, 0.84], ["Ta", 0.8238, 0.9727, 0.4875], ["O", 0.8364, 0.9601, 0.6775], ["O", 0.9104, 0.4154, 0.3729], ["O", 0.2873, 0.5759, 0.8463], ["O", 0.8222, 0.6838, 0.5044], ["Y", 0.3224, 0.3135, 0.6875], ["O", 0.2183, 0.2079, 0.4366], ["O", 0.2089, 0.3226, 0.8569], ["Ta", 0.4425, 0.6027, 0.4413], ["Ta", 0.1175, 0.8238, 0.4577], ["O", 0.9928, 0.8253, 0.4167], ["Ta", 0.3608, 0.3451, 0.8288], ["O", 0.4226, 0.2142, 0.3779], ["O", 0.755, 0.5507, 0.5875], ["O", 0.9838, 0.0302, 0.8214], ["O", 0.0581, 0.8327, 0.5262], ["O", 0.2479, 0.809, 0.7712], ["O", 0.2535, 0.4045, 0.6313], ["O", 0.7635, 0.2874, 0.4567], ["O", 0.6588, 0.7294, 0.6333], ["Y", 0.0415, 0.0283, 0.4008], ["Ta", 0.1749, 0.4356, 0.8093], ["O", 0.4874, 0.2082, 0.4736], ["O", 0.283, 0.2145, 0.2955], ["H", 0.0973, 0.3272, 0.2226], ["H", 0.9381, 0.4809, 0.2699], ["H", 0.3037, 0.4109, 0.364], ["H", 0.3719, 0.9942, 0.2426], ["H", 0.0102, 0.1172, 0.8289], ["H", 0.0627, 0.0247, 0.8185], ["H", 0.3973, 0.1853, 0.8878], ["H", 0.3704, 0.9747, 0.9192]]}, "structure_after_r2scan": {"lattice_angstrom": [[12.271, 0.0, 0.0], [-6.135, 10.627, 0.0], [0.0, 0.0, 25.527]], "sites_fractional": [["Mo", 0.1679, 0.6726, 0.0597], ["Te", 0.8363, 0.3418, 0.9889], ["Te", 0.8378, 0.343, 0.1299], ["Mo", 0.335, 0.0094, 0.0602], ["Te", 0.0028, 0.675, 0.989], ["Te", 0.0024, 0.6758, 0.1298], ["Mo", 0.17, 0.1744, 0.0594], ["Te", 0.8368, 0.841, 0.9882], ["Te", 0.8365, 0.842, 0.129], ["Mo", 0.3348, 0.5094, 0.0596], ["Te", 0.0031, 0.1747, 0.9885], ["Te", 0.9996, 0.1717, 0.1279], ["Mo", 0.5056, 0.8433, 0.0598], ["Te", 0.1691, 0.5084, 0.9881], ["Te", 0.1686, 0.5078, 0.1304], ["Mo", 0.5057, 0.3461, 0.0599], ["Te", 0.171, 0.0097, 0.9885], ["Te", 0.1691, 0.0094, 0.1309], ["Mo", 0.6704, 0.6739, 0.0588], ["Te", 0.3369, 0.344, 0.99], ["Te", 0.337, 0.3425, 0.1299], ["Mo", 0.8332, 0.0066, 0.0581], ["Te", 0.503, 0.6757, 0.989], ["Te", 0.5042, 0.6751, 0.1296], ["Mo", 0.6719, 0.1745, 0.0601], ["Te", 0.3363, 0.8408, 0.9911], ["Te", 0.3362, 0.8416, 0.1298], ["Mo", 0.8351, 0.5088, 0.0593], ["Te", 0.5059, 0.1781, 0.9917], ["Te", 0.5045, 0.1769, 0.1301], ["Mo", 0.005, 0.8437, 0.0591], ["Te", 0.67, 0.5085, 0.9879], ["Te", 0.671, 0.5102, 0.1308], ["Mo", 0.0039, 0.3427, 0.0589], ["Te", 0.6684, 0.0086, 0.9879], ["Te", 0.6709, 0.0082, 0.1306], ["O", 0.136, 0.7402, 0.6802], ["Ta", 0.9129, 0.6351, 0.5527], ["O", 0.7347, 0.0652, 0.606], ["O", 0.1571, 0.0263, 0.6373], ["O", 0.6053, 0.662, 0.4698], ["Y", 0.7785, 0.6934, 0.4205], ["Y", 0.6267, 0.5592, 0.7557], ["O", 0.8618, 0.4525, 0.5326], ["O", 0.9715, 0.8744, 0.7146], ["O", 0.2513, 0.9879, 0.4577], ["O", 0.0188, 0.389, 0.6531], ["Y", 0.7511, 0.4075, 0.6723], ["O", 0.8166, 0.8942, 0.4242], ["O", 0.0888, 0.6617, 0.5777], ["O", 0.2687, 0.4035, 0.7619], ["Ta", 0.0668, 0.3079, 0.6008], ["O", 0.6554, 0.3339, 0.3433], ["O", 0.9568, 0.2697, 0.5444], ["Y", 0.6596, 0.6454, 0.5584], ["O", 0.4893, 0.9381, 0.7256], ["O", 0.1504, 0.4975, 0.5739], ["O", 0.0062, 0.1428, 0.6256], ["O", 0.7452, 0.0601, 0.4878], ["Ta", 0.1018, 0.567, 0.6339], ["O", 0.3969, 0.7176, 0.4711], ["O", 0.0553, 0.4491, 0.4597], ["O", 0.2748, 0.6545, 0.6549], ["O", 0.5385, 0.0748, 0.5517], ["Ta", 0.7941, 0.4865, 0.3434], ["O", 0.3223, 0.0313, 0.2533], ["O", 0.988, 0.3033, 0.816], ["Ta", 0.3435, 0.4153, 0.5616], ["Y", 0.4707, 0.7053, 0.8122], ["Ta", 0.0358, 0.0368, 0.6725], ["O", 0.4849, 0.5057, 0.8255], ["O", 0.4212, 0.0045, 0.3487], ["O", 0.6208, 0.1661, 0.7194], ["Ta", 0.8576, 0.3394, 0.8067], ["O", 0.3627, 0.0159, 0.8916], ["O", 0.7873, 0.6056, 0.703], ["O", 0.8216, 0.5316, 0.4198], ["O", 0.6632, 0.2654, 0.6119], ["O", 0.1598, 0.7695, 0.8606], ["Y", 0.8253, 0.9108, 0.7649], ["Y", 0.0963, 0.2922, 0.4721], ["O", 0.328, 0.0706, 0.5585], ["O", 0.1253, 0.1569, 0.7197], ["O", 0.0146, 0.6341, 0.4832], ["O", 0.442, 0.6693, 0.3793], ["O", 0.6605, 0.7433, 0.7832], ["Ta", 0.388, 0.2793, 0.4406], ["O", 0.852, 0.3719, 0.7397], ["O", 0.2121, 0.3716, 0.3555], ["Ta", 0.0739, 0.6456, 0.8086], ["O", 0.7387, 0.0242, 0.7697], ["O", 0.2945, 0.4756, 0.4872], ["Ta", 0.3237, 0.7991, 0.7047], ["O", 0.435, 0.3657, 0.5128], ["Ta", 0.1478, 0.2453, 0.3007], ["O", 0.0298, 0.0897, 0.3243], ["O", 0.1779, 0.9991, 0.8181], ["O", 0.9668, 0.1931, 0.4071], ["Ta", 0.8974, 0.2535, 0.3585], ["O", 0.9908, 0.072, 0.4893], ["O", 0.5515, 0.8563, 0.6429], ["O", 0.9892, 0.2778, 0.2986], ["O", 0.4812, 0.5045, 0.7029], ["Y", 0.5861, 0.1657, 0.3979], ["O", 0.4319, 0.1945, 0.6758], ["Ta", 0.5974, 0.034, 0.7835], ["O", 0.5118, 0.9007, 0.83], ["O", 0.3715, 0.2566, 0.7688], ["O", 0.4159, 0.2658, 0.8758], ["Y", 0.558, 0.0495, 0.642], ["Y", 0.3943, 0.8239, 0.3958], ["O", 0.2068, 0.7472, 0.4244], ["O", 0.1173, 0.5399, 0.7704], ["O", 0.9416, 0.5506, 0.658], ["Ta", 0.3975, 0.0075, 0.5032], ["Ta", 0.3217, 0.0789, 0.3253], ["Ta", 0.7171, 0.9054, 0.6242], ["O", 0.7592, 0.8683, 0.5536], ["O", 0.7489, 0.6091, 0.3426], ["O", 0.4898, 0.9868, 0.447], ["Ta", 0.2765, 0.9361, 0.8282], ["O", 0.8878, 0.5156, 0.2798], ["Ta", 0.9015, 0.4517, 0.4576], ["O", 0.1751, 0.2809, 0.5487], ["Y", 0.4944, 0.2506, 0.5682], ["O", 0.986, 0.6934, 0.7675], ["O", 0.4267, 0.3601, 0.6096], ["Y", 0.2034, 0.6253, 0.5033], ["O", 0.2867, 0.8405, 0.5251], ["O", 0.4526, 0.5897, 0.572], ["Y", 0.4538, 0.6384, 0.6584], ["O", 0.7296, 0.1408, 0.354], ["O", 0.4019, 0.7043, 0.7354], ["O", 0.4324, 0.0675, 0.7904], ["O", 0.1709, 0.9813, 0.3537], ["O", 0.697, 0.2001, 0.8225], ["O", 0.1626, 0.3009, 0.229], ["O", 0.9595, 0.76, 0.6177], ["O", 0.6252, 0.378, 0.7481], ["Y", 0.7533, 0.2101, 0.5417], ["Y", 0.1883, 0.8869, 0.596], ["Ta", 0.9581, 0.7157, 0.6892], ["O", 0.3533, 0.9102, 0.6472], ["O", 0.4387, 0.44, 0.4141], ["Ta", 0.4976, 0.2095, 0.741], ["O", 0.9299, 0.5018, 0.8409], ["Ta", 0.821, 0.9681, 0.489], ["O", 0.8356, 0.958, 0.6799], ["O", 0.9104, 0.4134, 0.3751], ["O", 0.2809, 0.5736, 0.8446], ["O", 0.8201, 0.6783, 0.5065], ["Y", 0.3219, 0.3122, 0.6883], ["O", 0.2155, 0.2045, 0.4382], ["O", 0.2063, 0.3209, 0.8561], ["Ta", 0.4416, 0.6005, 0.4433], ["Ta", 0.1165, 0.8204, 0.459], ["O", 0.9909, 0.8218, 0.4186], ["Ta", 0.3575, 0.3405, 0.8286], ["O", 0.4212, 0.2098, 0.38], ["O", 0.7536, 0.5456, 0.5905], ["O", 0.9804, 0.0214, 0.8255], ["O", 0.0562, 0.8282, 0.5274], ["O", 0.2494, 0.8098, 0.7709], ["O", 0.2511, 0.4012, 0.6324], ["O", 0.7621, 0.2844, 0.4584], ["O", 0.6592, 0.7253, 0.6352], ["Y", 0.0385, 0.025, 0.4015], ["Ta", 0.1715, 0.4304, 0.8082], ["O", 0.4848, 0.2032, 0.4762], ["O", 0.2806, 0.2118, 0.2999], ["H", 0.0968, 0.3194, 0.2207], ["H", 0.9391, 0.4808, 0.2691], ["H", 0.3005, 0.406, 0.3642], ["H", 0.3753, 0.9995, 0.2413], ["H", 0.0039, 0.1052, 0.8374], ["H", 0.0606, 0.0172, 0.8235], ["H", 0.4086, 0.1858, 0.8864], ["H", 0.419, 0.9924, 0.908]]}, "definitions": "The barrier for holes is the channel's valence edge less the insulator's, and that for electrons is the insulator's conduction edge less the channel's. By our own rule, the glass's valence edge passes over one filled level for every 20 anions, which in oxides usually puts it 0.2 to 0.7 eV under the highest, and with nitrogen can put it further. Its conduction edge passes over up to as many empty levels that are spread over fewer than ten atoms.", "run_times": ["r²SCAN and HSE06 on the channel in our DFT code, 2 runs (3 to 12 atoms): 17 to 235 s each on 16 vCPUs (AMD EPYC, Intel Xeon).", "melt, quench and vibrations of the glass with PET-MAD, 6 runs (99 atoms): 1,060 to 2,200 s each on 4 vCPUs (AMD EPYC, Intel Xeon).", "r²SCAN relaxation of the glass in our DFT code, 6 runs (99 atoms): 220 to 513 s each on 16 vCPUs (AMD EPYC, Intel Xeon).", "levels of the glass in our DFT code, once with HSE06 and twice with dielectric-dependent PBE0, 6 runs (99 atoms): 176 to 459 s each on 16 vCPUs (AMD EPYC, Intel Xeon).", "melt and quench of the film with PET-MAD, 16 runs (142 atoms): 1,502 to 2,616 s each on 4 vCPUs (AMD EPYC, Intel Xeon).", "relaxation of the sheet on the film with PET-MAD and D3, 16 runs (178 atoms): 366 to 840 s each on 4 vCPUs (AMD EPYC, Intel Xeon).", "r²SCAN+rVV10 relaxation of the stack in our DFT code, 16 runs (178 atoms): 103 to 316 s each on 16 vCPUs (AMD EPYC, Intel Xeon)."]}